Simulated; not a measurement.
{"formula": "ZrGe2", "space_group": "Cmcm", "property": "plasma frequency and Fermi velocity", "method": {"name": "r²SCAN", "program": "The DFT code and BoltzTraP2 26.3.1", "known_error": "In our tests on 28 metals, its plasma frequencies missed the measured ones by 13% in the median and were mostly too high, most of all in the magnets Fe and FeSn, at 1.7 and 2.6 times the measured."}, "notes": ["BoltzTraP2 interpolated the bands from 2008 irreducible k-points. The sums over the Fermi surface are at 300 K, without spin–orbit coupling. The plasma frequency is Drude's, unscreened. All electrons are taken to have one mean free path λ, which isn't calculated. Correlations that make electrons heavier are left out."], "caution": "Some of these results are doubtful; see the notes after them.", "values": {"plasma_frequency_eV": 3.48, "rms_fermi_velocity_1e5_m_per_s": 5.7, "resistivity_times_mean_free_path_1e-16_ohm_m2": 25.6, "lowest_plasma_frequency_eV": 2.17, "highest_plasma_frequency_eV": 4.01, "resistivity_times_mean_free_path_along_best_axis_1e-16_ohm_m2": 19.2, "resistivity_times_mean_free_path_along_worst_axis_1e-16_ohm_m2": 55.0}, "structure": {"cell": {"a": 3.815, "b": 15.235, "c": 3.77}, "sites": [["Zr", "4c", 0, 0.1062, 0.25], ["Ge", "4c", 0, 0.4425, 0.25], ["Ge", "4c", 0, 0.7496, 0.25]], "relaxed_in": "r²SCAN", "starting_structure": "a measured one from the Crystallography Open Database"}, "ground_state": {"method": "r²SCAN", "program": "dft", "energy_above_hull_meV_per_atom": 0, "magnetic_order": "none"}, "notes_on_the_results": {"notes": ["The plasma frequency is 4.01 eV along c, 3.93 along a and 2.17 along b, with a root mean square of 3.48.", "The resistivity times λ is 19.2 × 10⁻¹⁶ Ω m² along c, 21.4 along a and 55.0 along b, with a harmonic mean of 25.6.", "These figures aren't quite converged: between the two densest k-meshes that were used, the lowest, the middle and the highest plasma frequency differ by 0.10, 0.17 and 0.10 eV, and their root mean square by 4%.", "A check of the slopes at some points suggests that the interpolation makes the plasma frequency about 5% too low."]}, "run_times": {"this_property": ["r²SCAN single point with band energies (6 atoms, 432 k-points, bands at 128 k-points): 24 s on 4 vCPUs (Intel Xeon).", "r²SCAN single point with band energies, 6 runs (6 atoms, 432 k-points): from 5 s (bands at 320 k-points) to 16 s (bands at 2,008 k-points) on 16 vCPUs, summing to 65 s.", "BoltzTraP2, band interpolation and Boltzmann transport, 4 runs (6 atoms, 4 bands): from 5 s (128 irreducible k-points) to 33 s (2,008 irreducible k-points) on 4 vCPUs, summing to 53 s.", "Together these used 22 vCPU-minutes."]}}